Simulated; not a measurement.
{"property": "binding energies and charge levels of a defect pair", "host": "β-Ga₂O₃", "formula": "Ga2O3", "space_group": "C2/m", "defect": "Be on a site of Ga next to Be on a site of Ga", "symbol": "Be_Ga–Be_Ga", "method": "The defects' values and the gaps are calculated by DFT, and not measured. The main ones are the hybrid HSE06's, with PBE0's and r²SCAN's beside them where those were obtained. The program is the DFT code, a plane-wave PAW code, at 420 eV, with one mean-value k-point in each supercell. In every functional the cell is held at r²SCAN's lattice, and the host's sites and the distances between them are r²SCAN's. At each charge r²SCAN relaxed many starts in the small cell (sites, bonds made or broken, spins and random moves), and the best of those in the main cell. HSE06 then relaxed the best few at the charges that might be stable, with further starts where a carrier might settle on one atom. PBE0, whose gap is wider, relaxed HSE06's lowest states again. Charged cells have Kumagai and Oba's correction (Phys. Rev. B 89, 195205), by our own code, with the static permittivity. Band edges are the perfect crystal's in the same functional, a hybrid's from a coarse mesh plus r²SCAN's change to a fine one, and they aren't shifted to the measured gap. As a check of the size, r²SCAN's lowest structures were relaxed again in the large cell. There is no spin–orbit coupling, dispersion term or vibrational energy. Each run's spin is collinear and fixed. Open shells with no net spin were tried only on dangling bonds in a covalent crystal, or where some moments had turned over by themselves. Holes on separate anions were mostly tried only with parallel spins, so their net spin is undecided.", "known_error": "Against 60 measured levels of pairs, most of them in Si and none a deep one in an oxide, this method's HSE06 missed by 0.09 eV on average and by at most 0.42, so close levels or spins may be in the wrong order, and 14 of the 60 came out metastable or at or beyond a band's edge. Against 18 measured binding energies HSE06 missed by 0.21 eV on average and by at most 0.74, nearly always binding too strongly. Other functionals' values weren't checked against measurements. Levels in wide-gap oxides and nitrides are probably less sure, since they move with the share of exact exchange. The large cell moved about 95% of r²SCAN's levels and bindings by 0.09 eV or less, though it tends to move a layered host's further. Searching 61 defects again, with three times the random moves, found a lower state in HSE06 for 5 of them, by 0.2 to 0.5 eV, and at 7 of 183 stable charges.", "definitions": "The two parts are nearest neighbours of their kinds of site, and an interstitial lies beside its partner or on an atom beside it. A binding energy is the separate parts' energy less the pair's, so it's positive where they attract. At a fixed charge the parts share it in the cheapest way that their counted states allow, which may leave a hole (h⁺) or an electron (e⁻) to the crystal. At a given Fermi level each has its own stable charge, and electrons come and go at that level. A neutral defect is the lowest of its neutral state and its charged ones with their carriers given to the crystal, at the band's edge or self-trapped. Each charge has the lowest sites, shape and spin that were found for it, so a level may join states on unlike sites. Levels are thermodynamic. Stable charges, structures and unlabelled values are HSE06's. A level at or just beyond an edge is of a localised state, and may lie inside the real gap, above all where HSE06's is too narrow. Another functional's values are for the same charges, from its own valence band, and may lie outside its own gap. They're left out where no such state was obtained in it, or its lowest isn't counted. A state isn't counted if a carrier has over 30% of its weight spread on the far half of the atoms, so shallow, hydrogen-like levels are missing, and such a donor or acceptor shows as charged across the gap. Nor is one in which the host breaks down at an extreme charge, by joining its anions with more holes than the parts bring or by further atoms leaving their sites, though most that have a milder charge's shape do count, as do most pairs with v_O at +2. Such states weren't searched in full. A state's energy is its cell's less the perfect cell's, with its electrons exchanged at the valence band's top and no reservoir for its atoms. Its nearest atoms are in Å from its middle. An atom's moment is the spin in its share of the cell, which can be a neighbour's dangling bond's. A small v is a vacancy.", "notes_with_values_in_HSE06_unless_they_name_another_method": ["Some of these results are doubtful; see the notes after them."], "band_gap_eV": {"HSE06": 4.18, "PBE0": 4.9, "r2SCAN": 3.03}, "binding_energies": {"at_fixed_charge": [{"reaction": "Be_Ga(+1) + Be_Ga(+1) → Be_Ga–Be_Ga(+2)", "doubt": "Undecided, since in HSE06 it would move by -0.3 eV with the rearranged states that aren't counted.", "binding_eV": {"HSE06": 0.32, "PBE0": 0.32, "r2SCAN": -0.01, "r2SCAN_in_the_large_cell": 0.04}}, {"reaction": "Be_Ga(0) + Be_Ga(+1) → Be_Ga–Be_Ga(+1)", "binding_eV": {"HSE06": 0.41, "PBE0": 0.39, "r2SCAN": 0.26, "r2SCAN_in_the_large_cell": 0.26}}, {"reaction": "Be_Ga(0) + Be_Ga(0) → Be_Ga–Be_Ga(0)", "binding_eV": {"HSE06": 0.07, "PBE0": 0.05, "r2SCAN": 0.19, "r2SCAN_in_the_large_cell": 0.22}}, {"reaction": "Be_Ga(-1) + Be_Ga(0) → Be_Ga–Be_Ga(-1)", "binding_eV": {"HSE06": 0.09, "PBE0": 0.09, "r2SCAN": 0.1, "r2SCAN_in_the_large_cell": 0.12}}, {"reaction": "Be_Ga(-1) + Be_Ga(-1) → Be_Ga–Be_Ga(-2)", "binding_eV": {"HSE06": -0.31, "PBE0": -0.31, "r2SCAN": -0.31, "r2SCAN_in_the_large_cell": -0.28}}], "by_fermi_level_in_HSE06": [{"fermi_level": "the host's own trapped hole's", "reaction": "Be_Ga(+1) + Be_Ga(+1) → Be_Ga–Be_Ga(+2)", "doubt": "Undecided, since in HSE06 it would move by -1.4 eV with the rearranged states that aren't counted.", "binding_eV": {"HSE06": 0.32}}, {"fermi_level": "mid-gap", "reaction": "Be_Ga(-1) + Be_Ga(-1) → Be_Ga–Be_Ga(-2)", "binding_eV": {"HSE06": -0.31}}, {"fermi_level": "the conduction band's bottom", "reaction": "Be_Ga(-1) + Be_Ga(-1) → Be_Ga–Be_Ga(-2)", "binding_eV": {"HSE06": -0.31}}], "between_neutral_defects_in_HSE06": {"binding_eV": {"HSE06": 0.07}, "with_their_carriers_in_the_crystal": []}, "further_apart_in_r2SCAN": {"charge": -2, "about": "Some pairings beyond nearest neighbours, on the nearest pair's kinds of site, each relaxed once at its spin, with no search. A negative energy means that it's bound more strongly.", "pairings": [{"sites_apart_Å": 4.34, "energy_above_the_nearest_pair_eV": {"r2SCAN": -0.15}}]}}, "stable_charges_in_HSE06": [2, 1, 0, -1, -2], "charge_transition_levels": [{"transition": "(+2/+1)", "above_valence_band_eV": {"HSE06": 0.47, "PBE0": 0.86, "r2SCAN": -0.36, "r2SCAN_in_the_large_cell": -0.3}, "below_conduction_band_in_HSE06_eV": 3.71}, {"transition": "(+1/0)", "above_valence_band_eV": {"HSE06": 0.89, "PBE0": 1.28, "r2SCAN": -0.02, "r2SCAN_in_the_large_cell": -0.04}, "below_conduction_band_in_HSE06_eV": 3.29}, {"transition": "(0/-1)", "above_valence_band_eV": {"HSE06": 1.17, "PBE0": 1.55, "r2SCAN": 0.49, "r2SCAN_in_the_large_cell": 0.49}, "below_conduction_band_in_HSE06_eV": 3.01}, {"transition": "(-1/-2)", "above_valence_band_eV": {"HSE06": 1.6, "PBE0": 1.99, "r2SCAN": 0.8, "r2SCAN_in_the_large_cell": 0.79}, "below_conduction_band_in_HSE06_eV": 2.59}], "parts_alone": {"Be_Ga": {"stable_charges_in_HSE06": [1, 0, -1], "charge_transition_levels": [{"transition": "(+1/0)", "above_valence_band_eV": {"HSE06": 0.55, "PBE0": 0.94, "r2SCAN": -0.1, "r2SCAN_in_the_large_cell": -0.08}, "below_conduction_band_in_HSE06_eV": 3.63}, {"transition": "(0/-1)", "above_valence_band_eV": {"HSE06": 1.2, "PBE0": 1.59, "r2SCAN": 0.4, "r2SCAN_in_the_large_cell": 0.39}, "below_conduction_band_in_HSE06_eV": 2.99}]}}, "states": [{"method": "HSE06", "charge": 2, "stable_for_fermi_levels_eV": [0.0, 0.47], "net_spin_μB": 2, "structure": "One Be lies 0.42 Å from a 4-fold site of Ga, with 4 O at 1.56 to 1.64 Å. One Be lies 0.32 Å from a 4-fold site of Ga, with 4 O at 1.59 to 1.85 Å. Those two atoms are 3.04 Å apart. Of the host's other atoms, these have drawn together: O–O from 2.95 to 1.49 Å. Of the host's other atoms, these have drawn apart: Ga–O from 1.94 to 2.54 Å and Ga–O from 1.94 to 2.95 Å. Its largest moments, in μB, are 0.93 on O, 0.58 on O and 0.39 on O.", "energy_eV": {"HSE06": 7381.855}, "of_which_Kumagai_Oba_correction_eV": 0.155, "nearest_atoms": ["Be 0.76 0.10 1.32", "Be -0.76 -0.10 -1.32", "O 1.99 0.01 0.37", "O 0.14 -1.41 -1.21", "O -0.20 1.40 1.14", "O -2.05 -0.07 -0.33", "O 0.02 -1.29 1.77", "O 0.72 -0.52 2.83", "O 0.11 1.35 -1.14", "O -1.09 -0.01 -3.14"], "next_state_found": {"method": "HSE06", "higher_by_eV": {"HSE06": 0.26}, "net_spin_μB": 4, "structure": "One Be lies 0.30 Å from a 4-fold site of Ga, with 4 O at 1.60 to 1.79 Å. One Be lies 0.30 Å from a 4-fold site of Ga, with 4 O at 1.60 to 1.79 Å. Those two atoms are 3.09 Å apart. Its largest moments, in μB, are 0.94 on O, 0.94 on O, 0.50 on O, 0.49 on O, 0.48 on O and 0.48 on O."}}, {"method": "HSE06", "charge": 1, "stable_for_fermi_levels_eV": [0.47, 0.89], "net_spin_μB": 1, "structure": "One Be lies 0.44 Å from a 4-fold site of Ga, with 4 O at 1.56 to 1.65 Å. One Be lies on a 4-fold site of Ga, with 4 O at 1.63 to 1.75 Å. Those two atoms are 3.23 Å apart. Of the host's other atoms, these have drawn together: O–O from 2.95 to 1.48 Å. Of the host's other atoms, these have drawn apart: Ga–O from 1.94 to 2.53 Å and Ga–O from 1.94 to 2.97 Å. Its largest moments, in μB, are 0.67 on O and 0.28 on O.", "energy_eV": {"HSE06": 7382.326}, "of_which_Kumagai_Oba_correction_eV": -0.054, "nearest_atoms": ["Be 0.76 0.11 1.42", "Be -0.76 -0.11 -1.42", "O 2.01 0.01 0.49", "O -0.17 1.41 1.26", "O 0.16 -1.42 -1.11", "O 0.05 -1.29 1.89", "O 0.76 -0.52 2.95", "O -1.10 0.03 -3.04", "O -2.02 -0.07 -0.24", "O 0.14 1.35 -1.07"], "next_state_found": {"method": "HSE06", "higher_by_eV": {"HSE06": 0.09}, "net_spin_μB": 1, "structure": "One Be lies on a 4-fold site of Ga, with 3 O at 1.59 to 1.67 Å. One Be lies on a 4-fold site of Ga, with 3 O at 1.60 to 1.67 Å. Those two atoms are 3.64 Å apart. Of the host's other atoms, these have drawn together: O–O from 2.81 to 1.46 Å. Its largest moments, in μB, are 0.50 on O and 0.46 on O."}}, {"method": "HSE06", "charge": 0, "stable_for_fermi_levels_eV": [0.89, 1.17], "net_spin_μB": 0, "structure": "One Be lies 0.39 Å from a 4-fold site of Ga, with 4 O at 1.57 to 1.69 Å. One Be lies on a 4-fold site of Ga, with 4 O at 1.63 to 1.87 Å. Those two atoms are 3.27 Å apart. Of the host's other atoms, these have drawn together: O–O from 2.95 to 1.48 Å. Of the host's other atoms, these have drawn apart: Ga–O from 1.94 to 2.59 Å and Ga–O from 1.94 to 2.96 Å.", "energy_eV": {"HSE06": 7383.221}, "of_which_Kumagai_Oba_correction_eV": 0, "nearest_atoms": ["Be 0.69 0.08 1.48", "Be -0.69 -0.08 -1.48", "O -0.25 1.33 1.52", "O 1.92 -0.05 0.51", "O 0.15 1.29 -1.23", "O 0.03 -1.35 1.96", "O 0.13 -1.46 -1.14", "O -1.17 -0.05 -3.08", "O 0.78 -0.63 3.02", "O -2.06 -0.13 -0.21"], "next_state_found": {"method": "HSE06", "higher_by_eV": {"HSE06": 0.18}, "net_spin_μB": 2, "structure": "One Be lies on a 4-fold site of Ga, with 4 O at 1.65 to 1.72 Å. One Be lies on a 4-fold site of Ga, with 4 O at 1.66 to 1.72 Å. Those two atoms are 3.47 Å apart. Its largest moments, in μB, are 0.49 on O, 0.49 on O, 0.47 on O and 0.47 on O."}}, {"method": "HSE06", "charge": -1, "stable_for_fermi_levels_eV": [1.17, 1.6], "net_spin_μB": 1, "structure": "One Be lies on a 4-fold site of Ga, with 4 O at 1.64 to 1.81 Å. One Be lies on a 4-fold site of Ga, with 4 O at 1.64 to 1.81 Å. Those two atoms are 3.13 Å apart. Its largest moments, in μB, are 0.89 on O.", "energy_eV": {"HSE06": 7384.394}, "of_which_Kumagai_Oba_correction_eV": 0.314, "nearest_atoms": ["Be 0.00 -1.57 0.00", "Be 0.00 1.57 0.00", "O -0.35 1.52 -1.60", "O -0.35 -1.52 -1.60", "O 0.96 -2.87 0.28", "O 0.97 2.87 0.29", "O -1.22 -1.53 1.19", "O -1.22 1.53 1.19", "O 0.87 0.00 0.27"], "next_state_found": {"method": "HSE06", "higher_by_eV": {"HSE06": 0.07}, "net_spin_μB": 1, "structure": "One Be lies 0.48 Å from a 4-fold site of Ga, with 3 O at 1.58 to 1.61 Å. One Be lies on a 4-fold site of Ga, with 4 O at 1.64 to 1.83 Å. Those two atoms are 3.14 Å apart. Its largest moments, in μB, are 0.92 on O."}}, {"method": "HSE06", "charge": -2, "stable_for_fermi_levels_eV": [1.6, 4.18], "net_spin_μB": 0, "structure": "One Be lies on a 4-fold site of Ga, with 4 O at 1.64 to 1.81 Å. One Be lies on a 4-fold site of Ga, with 4 O at 1.64 to 1.81 Å. Those two atoms are 3.56 Å apart.", "energy_eV": {"HSE06": 7385.991}, "of_which_Kumagai_Oba_correction_eV": 0.94, "nearest_atoms": ["Be -0.63 0.00 -1.67", "Be 0.63 0.00 1.67", "O 0.22 -1.38 -1.41", "O -0.22 1.38 1.41", "O -0.23 -1.38 1.40", "O 0.23 1.38 -1.40", "O 1.10 -0.01 3.29", "O -1.09 0.01 -3.29", "O -1.97 0.00 -0.44", "O 1.97 0.00 0.44"], "next_state_found": {"method": "HSE06", "higher_by_eV": {"HSE06": 0.27}, "net_spin_μB": 0, "structure": "One Be lies on a 4-fold site of Ga, with 4 O at 1.64 to 1.82 Å. One Be lies on a 4-fold site of Ga, with 4 O at 1.64 to 1.82 Å. Those two atoms are 2.84 Å apart."}}], "search": {"charges_tried": [-4, -3, -2, -1, 0, 1, 2], "r2SCAN_relaxations_in_the_small_cell": 476, "r2SCAN_relaxations_in_the_main_cell": 47, "HSE06_relaxations": 41}, "host_crystal": {"lattice": "relaxed in r²SCAN", "primitive_cell_Å": ["0.0000 3.0389 0.0000", "-1.3883 0.0000 5.6397", "6.1273 -1.5195 0.0024"], "atoms_Å": ["Ga 0.7000 0.0000 1.6630", "Ga 4.0390 1.5195 3.9792", "Ga 3.9246 0.0000 1.0480", "Ga 0.8144 1.5195 4.5941", "O 1.1667 0.0000 3.4363", "O 3.5723 1.5195 2.2059", "O 2.0360 0.0000 0.3591", "O 2.7030 1.5195 5.2830", "O 5.0319 0.0000 4.2674", "O -0.2929 1.5195 1.3748"], "static_permittivity_in_r2SCAN_xx_yy_zz": [10.2, 10.4, 12.2], "supercells": {"small": {"atoms": 80, "nearest_image_Å": 9.5}, "main": {"atoms": 170, "nearest_image_Å": 12.6, "matrix": [[-2, -2, -1], [-4, 1, 0], [1, -1, -2]], "k_point": [0.23, -0.188, -0.083]}, "large": {"atoms": 340, "nearest_image_Å": 16.3}}}, "notes_on_the_results": {"notes_with_values_in_HSE06_unless_they_name_another_method": ["Be_Ga–Be_Ga(+2) has more bonds between the host's anions than at -2, so its further holes may be held by the rearranged host as much as by the defect.", "Be_Ga–Be_Ga(+1) has more bonds between the host's anions than at -2, so its further holes may be held by the rearranged host as much as by the defect.", "Be_Ga–Be_Ga(+2) has a state in which atoms of the host have joined or left their sites to take the further holes, which isn't counted. It would lie under the less positive charges for a Fermi level below 0.64 eV. The state that is given lies 0.17 eV above it.", "Be_Ga(+2) has a state in which atoms of the host have joined or left their sites to take the further holes, which isn't counted. It would lie under the less positive charges for a Fermi level below 0.79 eV.", "In HSE06 the host traps a hole by itself, 0.24 eV from the band's edge, so a further one that a defect holds no more than 0.05 eV deeper isn't counted."]}, "run_times": ["search of many r²SCAN relaxations, four at a time, in the small cell, 8 runs (80 atoms): 555 to 3,244 s each on 16 vCPUs (AMD EPYC).", "r²SCAN relaxation, in the main cell, 49 runs: 52 to 468 s each on 8 vCPUs (AMD EPYC, Intel Xeon).", "HSE06 band edges, in the primitive cell (10 atoms): 16 s on 32 vCPUs (AMD EPYC).", "r²SCAN band edges, in the primitive cell, 2 runs (10 atoms): 4 to 44 s each on 32 vCPUs (AMD EPYC).", "HSE06 relaxation, in the main cell, 42 runs: 6 to 27 s each on one H100.", "r²SCAN relaxation, in the large cell: 58 s on 32 vCPUs (AMD EPYC).", "r²SCAN relaxation, in the large cell, 5 runs: 6 to 14 s each on one H100.", "PBE0 relaxation, in the main cell, 6 runs: 6 to 11 s each on one H100.", "PBE0 band edges, in the primitive cell (10 atoms): 13 s on 32 vCPUs (AMD EPYC)."]}